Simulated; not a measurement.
{"formula": "ThCl4", "space_group": "I4_1/amd", "property": "spin–orbit splittings at the band edges", "method": {"name": "r²SCAN with spin–orbit coupling", "program": "dft", "known_error": "In our tests on 11 semiconductors with no atom heavier than tellurium, r²SCAN's split-off energies were typically 5% under the measured ones (in Carrier and Wei, arXiv:cond-mat/0403409), while its gaps are usually too narrow, and its spin splittings have had only one test against measurement (Sakano et al., arXiv:1205.3005)."}, "notes": ["The bands, and so the gap, were made self-consistent with spin–orbit coupling, with no atom moved.", "The crystal has an inversion, which with time reversal keeps every level twofold, so no band's spins are split.", "Coordinates of k are in the reciprocal axes of the conventional cell.", "The remaining notes are on the crystal's structure and ground state.", "A real form can lie above another if it is made at high pressure or temperature. DFT can also misrank two forms, as r²SCAN puts rutile above anatase, and hcp Co above bcc.", "The gap of a halide in r²SCAN+rVV10 is typically 25 to 35% too narrow, by our tests.", "With spin–orbit coupling a gap in r²SCAN+rVV10 is usually too narrow, so it needn't be nearer the real one than the gap without."], "values": {"r²SCAN_gap_without_the_coupling_eV": 4.19, "r²SCAN_gap_with_the_coupling_eV": 4.07, "valence_top_at": "Γ", "conduction_bottom_at": "near k = (0, 0, 0.67)", "valence_spin_splitting_meV": 0, "valence_spin_splitting_coefficient_α_eV_Å": 0, "conduction_spin_splitting_meV": 0, "conduction_spin_splitting_coefficient_α_eV_Å": 0}, "structure": {"origin_choice": 2, "cell": {"a": 8.508, "c": 7.46}, "sites": [["Th", "4a", 0, 0.75, 0.125], ["Cl", "16h", 0, 0.0629, 0.2024]], "relaxed_in": "r²SCAN+rVV10", "starting_structure": "a measured one from the Crystallography Open Database"}, "ground_state": {"method": "r²SCAN+rVV10", "program": "dft", "energy_above_hull_meV_per_atom": 14, "magnetic_order": "none"}, "notes_on_the_results": {"notes": ["Without the coupling, neither edge is a threefold level that lies clear of the other bands, so no split-off energy is given.", "The remaining notes are on the crystal's structure and ground state.", "The crystal lies 14 meV per atom above another structure of this formula, one from the Materials Project in space group I4_1/a."]}, "run_times": {"this_property": ["r²SCAN single point, 2 runs (10 atoms): 5 s (32 k-points) and 11 s (144 k-points) on 4 vCPUs (AMD EPYC).", "r²SCAN single point with band energies, 3 runs (10 atoms, 32 k-points): from 6 s (bands at 17 k-points) to 11 s (bands at 18 k-points) on 4 vCPUs (AMD EPYC), summing to 25 s.", "r²SCAN+SOC single point with band energies (10 atoms, 32 k-points, with a search for the band edges over many further k-points): 9 s on 16 vCPUs (AMD EPYC).", "Together these used 5.1 vCPU-minutes."]}}